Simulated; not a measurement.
{"formula": "BaSr2MgSi2O8", "space_group": "P-3m1", "property": "point defect", "of": {"defect": "Li on Mg's site"}, "method": {"name": "HSE06 supercell at one k-point, with the atoms held where r²SCAN left them after a search in PBEsol, and corrected for its size", "program": "VASP 6.6.1, with our DFT code for the band gap and the permittivities, and pydefect 0.10.1 for the correction", "known_error": "Only two deep acceptors' levels were checked, which were 0.06 and 0.13 eV deeper than measured."}, "notes": ["Charges from +1 to −1 were calculated, in a supercell of 84 atoms whose images lie 9.5 Å apart. There, at one mean-value k-point, away from Γ, VASP relaxed nine defect structures with PBEsol, and then, with r²SCAN, the best at each charge that the defect held. A relaxation stops, often at its first step in the second functional, once it is predicted to gain under 4 meV more in the first or 8 meV in the second, and that gain is counted. One that runs out of steps may have up to 50 meV left. The size correction (after Kumagai and Oba) uses a static permittivity of 9.8 to 18.4 by axis.", "Only the nearest neighbours are listed, so longer bonds may be left out.", "The remaining notes are on the crystal's structure and ground state.", "The gap in r²SCAN is typically 20 to 30% too narrow, by our tests."], "caution": "Some of these results are doubtful; see the notes after them.", "values": {"host_band_gap_eV": 6.66, "stable_charges": null, "transition_levels": [{"charges": "0/-1", "above_valence_band_eV": null, "below_conduction_band_eV": null}]}, "structure": {"cell": {"a": 5.495, "c": 7.02}, "sites": [["Ba", "1a", 0, 0, 0], ["Sr", "2d", "1/3", "2/3", 0.3381], ["Mg", "1b", 0, 0, 0.5], ["Si", "2d", "1/3", "2/3", 0.7706], ["O", "2d", "1/3", "2/3", 0.9988], ["O", "6i", 0.1751, 0.8249, 0.6771]], "relaxed_in": "r²SCAN", "starting_structure": "a calculated one from the Materials Project"}, "ground_state": {"method": "r²SCAN", "program": "our DFT code", "energy_above_hull_meV_per_atom": 0, "magnetic_order": "none"}, "notes_on_the_results": {"notes": ["VASP then ran HSE06 on two of the defect's structures and on the perfect cell, with the atoms held. Those are the states that were stable in r²SCAN or might become so, and the hybrid hasn't tested any other charge. The valence-band top is the perfect cell's highest level, moved by r²SCAN's step from its k-point to the true top, and the gap of 6.7 eV is HSE06's by our DFT code.", "The study in r²SCAN has these doubts. A hole traps itself beside it by 0.97 eV, and in the perfect crystal by 0.92 eV, so the defect hardly binds it, and the energy and levels at a charge of 0 aren't counted. The hybrid ran only on its structures, so a level beside a charge of 0 isn't settled here either.", "As the Fermi level rises through the gap, the defect's charge seems to go from 0 to −1. (0/−1) isn't settled: at a charge of 0, the study in r²SCAN, with self-interaction taken out, traps its hole, and the hybrid binds it less than that study does, and by under 0.6 eV if at all, on a structure from that study. It isn't known whether the defect can turn positive.", "Counting from the valence-band top, the study from r²SCAN's energies, in the same gap, has (0/−1) at 0.97 eV. That study's energy at a charge of 0 isn't plain r²SCAN's, whose self-interaction tends to spread a carrier. The trapped hole's energy is taken from its orbital, as calculated in the same structure without that carrier. Not all of that study's levels are settled.", "At a charge of −1, it has 6 O at 2.11 to 2.16 Å, where Mg had 6 O at 2.08 Å.", "With self-interaction taken out, the study in r²SCAN traps a hole 0.97 eV from the valence-band top, at a charge of 0. Methods can differ by half an eV or more on such a carrier, even on one structure.", "These further numbers aren't settled. A state at a charge of 0 isn't counted, since a carrier is bound less than in r²SCAN with its self-interaction taken out. If it is counted, then by HSE06's own states, at 0 and −1, (0/−1) lies 0.26 eV above the valence-band top.", "No starting structure put a second hole into the first one's distortion, so a state with two may lie lower than any here, which would deepen its level or add one.", "HSE06 often makes so wide a gap too narrow, by a few tenths of an eV or, in the widest, by over 2 eV, so levels may lie further from one edge or both than is given, and one just inside the true gap may be missed."]}, "run_times": {"this_property": ["Our DFT code, r²SCAN single point (14 atoms, 72 k-points): 6 s on 4 vCPUs (AMD EPYC).", "Our DFT code, HSE06 single point (14 atoms, 36 k-points): 16 s on 16 vCPUs (AMD EPYC).", "Our DFT code, r²SCAN single point with band energies (14 atoms, 108 k-points, bands at 4 k-points): 10 s on 4 vCPUs (AMD EPYC).", "Our DFT code, r²SCAN DFPT Γ-point phonons, permittivity and Born charges with their ground state (14 atoms, 72 k-points, further k-points of its own for the field's response): 21 s on 16 vCPUs (AMD EPYC).", "pydefect, finite-size charge corrections, 13 runs: 2 to 4 s each on 4 vCPUs, summing to 29 s.", "Its runs, timed or not, include those on the perfect crystal, and the semilocal search for the defect's structures."]}}